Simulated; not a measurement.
{"formula": "Pb3Zn3V2TeO14", "space_group": "P321", "property": "electronic permittivity and Born charges", "method": {"name": "HSE06 perturbation theory, with the ions held, on the structure from r²SCAN", "program": "dft", "known_error": "In our tests of HSE06 on 19 crystals without moments, the electronic permittivity was typically 2% from the measured one, and at worst 35% too low."}, "notes": ["The indices and the reflectance, at normal incidence, hold well below the gap and above the vibrations, and the polarisability is by Clausius and Mossotti's relation. A single permittivity is a mean over directions, and the single index and the reflectance follow from the mean electronic permittivity. The principal indices are listed lowest first, and the birefringence is their spread.", "Tensors have x along a and y in the plane of a and b, and a Born tensor is that of the atom at its site's listed position, with a row for each direction of the field. An element's sites are numbered in the structure's order.", "The structure's stability wasn't tested in HSE06.", "The values leave out spin–orbit coupling.", "The remaining notes are on the crystal's structure and ground state.", "In our tests on thirteen oxides of pentavalent V, the gap in r²SCAN was from 13% narrower than the measured one to 30% wider, and more often wider.", "With spin–orbit coupling a gap in r²SCAN is usually too narrow, so it needn't be nearer the real one than the gap without."], "values": {"electronic_permittivity": 3.93, "refractive_index": 1.98, "principal_refractive_indices": [1.979, 1.985, 1.985], "birefringence": 0.006, "reflectance_below_the_gap": 0.109, "electronic_polarisability_Å3_per_formula_unit": 39.6, "electronic_permittivity_tensor": [[3.94, 0, 0], [0, 3.94, 0], [0, 0, 3.92]], "born_charges_e": [{"site": "Pb", "mean": 3.16, "tensor": [[3.35, 0, 0], [0, 3.32, 0.38], [0, 0.04, 2.79]]}, {"site": "Zn", "mean": 2.41, "tensor": [[2.33, 0, 0], [0, 2.49, -0.24], [0, 0.19, 2.42]]}, {"site": "V", "mean": 3.65, "tensor": [[3.36, 0.01, 0], [-0.01, 3.36, 0], [0, 0, 4.23]]}, {"site": "Te", "mean": 4.97, "tensor": [[5.38, 0, 0], [0, 5.38, 0], [0, 0, 4.14]]}, {"site": "O1", "mean": -2.04, "tensor": [[-1.18, 0.12, 0], [-0.12, -1.18, 0], [0, 0, -3.75]]}, {"site": "O2", "mean": -2.11, "tensor": [[-2.0, 0.53, -0.48], [0.32, -2.38, -0.34], [-0.56, -0.11, -1.96]]}, {"site": "O3", "mean": -2.04, "tensor": [[-3.05, 0.72, 0.48], [0.55, -1.56, -0.42], [0.63, -0.46, -1.5]]}]}, "measured": ["Measured on Pb3Zn3TeO6(VO4)2 (cheremnykhite): refractive index 1.986 (at 589 nm, least principal value).", "Measured on Pb3Zn3TeO6(VO4)2 (cheremnykhite): refractive index 1.997 (at 589 nm, greatest principal value)."], "structure": {"cell": {"a": 8.637, "c": 5.189}, "sites": [["Pb", "3e", 0.393, 0, 0], ["Zn", "3f", 0.7572, 0, 0.5], ["V", "2d", "1/3", "2/3", 0.5492], ["Te", "1a", 0, 0, 0], ["O", "2d", "1/3", "2/3", 0.2263], ["O", "6g", 0.0873, 0.2101, 0.2131], ["O", "6g", 0.1917, 0.7355, 0.6714]], "relaxed_in": "r²SCAN", "starting_structure": "a measured one from the Crystallography Open Database"}, "ground_state": {"method": "r²SCAN", "program": "dft", "energy_above_hull_meV_per_atom": 0, "magnetic_order": "none"}, "run_times": {"this_property": ["HSE06 single point (23 atoms, 9 k-points): 13 s on 16 vCPUs (AMD EPYC).", "HSE06 DFPT permittivity and Born charges with their ground state (23 atoms, 9 k-points, further k-points of its own for the field's response): 66 s on 16 vCPUs (AMD EPYC).", "Together these used 21 vCPU-minutes."]}}